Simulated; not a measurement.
{"material": "amorphous In₅₀Si₃₀Zn₂₀ oxide", "nominal_atomic_percent": {"In": 19.61, "O": 60.78, "Si": 11.76, "Zn": 7.84}, "how_its_cells_were_made": "The learned potential PET-MAD-S 1.6 cooled 6 melts of about 102 atoms (starting temperature 3400 to 3900 K) at 74 to 86 K/ps, with its pressure corrected to DFT's, to 45% of their starting temperature, and then to 300 K in a few ps. VASP, in r²SCAN+rVV10 without spin, then relaxed each glass's atoms and volume at 0 K. Springs kept the hot anions from pairing. So fast a quench leaves more disorder than a real glass has, and the composition may really crystallise or unmix.", "cell": "Number 2 of 6. One cell's values scatter about the glass's.", "atoms_in_the_cell": {"In": 20, "O": 62, "Si": 12, "Zn": 8}, "structure": {"method": "A learned potential's quench, last relaxed in r²SCAN+rVV10 by our DFT code.", "cubic_cell_side_angstrom": 10.984, "positions_angstrom": {"In": [[2.77, 7.73, 9.83], [4.56, 8.85, 6.44], [5.78, 4.92, 6.55], [1.76, 0.29, 6.52], [6.46, 1.56, 7.48], [7.54, 5.44, 3.17], [9.11, 5.69, 0.36], [7.61, 10.15, 5.98], [9.69, 0.5, 0.91], [9.81, 1.62, 8.35], [4.49, 10.5, 9.13], [6.55, 7.46, 10.03], [0.57, 5.18, 8.49], [4.25, 7.19, 1.72], [10.68, 3.52, 2.67], [3.48, 2.61, 8.89], [5.77, 1.77, 4.24], [7.8, 10.26, 9.64], [0.38, 8.62, 1.07], [9.26, 5.24, 6.02]], "O": [[5.34, 3.55, 0.43], [5.86, 10.33, 7.34], [5.97, 9.15, 4.85], [2.29, 6.9, 4.7], [3.61, 4.92, 1.89], [10.32, 9.03, 7.72], [10.03, 6.45, 7.58], [0.59, 0.18, 8.31], [7.8, 0.82, 0.11], [3.23, 10.28, 10.8], [7.4, 5.08, 5.11], [2.18, 1.71, 10.96], [1.33, 0.23, 4.27], [9.84, 10.26, 10.04], [1.61, 2.54, 6.22], [7.9, 7.39, 0.62], [0.95, 8.81, 9.82], [4.69, 6.78, 10.62], [5.77, 3.49, 3.08], [0.99, 5.44, 2.95], [1.65, 2.67, 3.18], [9.27, 9.43, 1.64], [10.38, 1.34, 6.08], [8.32, 8.03, 6.31], [4.44, 6.63, 6.3], [6.56, 8.83, 2.22], [4.12, 8.81, 3.04], [7.64, 5.13, 7.57], [0.81, 10.66, 1.03], [9.95, 1.57, 2.64], [8.89, 4.44, 2.0], [1.48, 3.29, 9.17], [0.66, 3.83, 0.74], [1.9, 5.59, 6.95], [3.85, 8.65, 8.39], [5.36, 2.9, 6.21], [3.64, 1.55, 4.48], [8.21, 8.07, 8.93], [7.11, 5.25, 10.08], [7.8, 2.84, 8.85], [3.36, 0.92, 7.72], [7.25, 1.19, 5.53], [0.77, 8.25, 3.22], [5.69, 0.15, 3.03], [2.37, 7.58, 0.98], [6.04, 9.45, 10.19], [5.9, 5.8, 1.97], [1.93, 5.86, 9.85], [2.95, 0.53, 2.18], [8.48, 7.33, 3.13], [9.55, 4.72, 9.57], [2.76, 9.58, 5.79], [8.25, 0.32, 7.9], [4.57, 4.31, 8.35], [10.75, 6.74, 0.72], [10.52, 6.6, 4.87], [10.37, 3.6, 7.33], [10.43, 3.77, 4.81], [10.49, 1.93, 10.34], [3.51, 4.63, 5.05], [9.15, 10.02, 4.61], [5.32, 1.52, 9.36]], "Si": [[5.13, 4.31, 1.86], [5.58, 9.58, 3.31], [8.09, 8.36, 1.92], [2.32, 0.23, 0.71], [2.37, 1.26, 3.51], [0.84, 6.76, 3.91], [8.04, 4.45, 8.98], [0.01, 9.8, 8.99], [0.91, 2.71, 10.59], [2.98, 5.96, 5.87], [0.03, 2.83, 6.01], [9.2, 7.85, 7.66]], "Zn": [[9.47, 8.21, 4.61], [6.53, 2.12, 10.8], [2.33, 9.26, 3.96], [3.45, 2.86, 5.93], [2.58, 4.33, 3.4], [5.04, 4.95, 10.04], [1.44, 5.71, 0.76], [10.19, 0.52, 4.22]]}}, "density": {"method": "The volume that VASP's r²SCAN+rVV10 gave after the learned potential's quench.", "known_error": "It was 4% from the measured density (root mean square) in 45 oxide glasses and dense films.", "g_per_cm3": 5.2}, "thermal_conductivity": {"method": "Calculated by the harmonic theory of Allen and Feldman, in r²SCAN+rVV10 without spin, by our plane-wave PAW DFT code. That relaxed the cell's atoms again at its volume, to 0.003 eV/Å, and found its force constants by perturbation theory, at 500 eV and Γ. They were interpolated to 4×4×4 wavevectors, with the long-ranged forces of the Born charges. A mode's diffusivity sums its couplings to the others by the heat flux, and we gave that sum's delta function a Gaussian's standard deviation of 1.1 meV, which is four spacings of the lower half of the modes. The modes have Bose–Einstein statistics, and the structure is frozen at every temperature. Anharmonicity, the long free paths of sound waves, any electrons' heat and a film's interfaces are left out.", "known_error": "It usually reads low, and it failed its check on films. For about 55 bulk oxide glasses at room temperature, it gave a median 0.8 of the measured value, and 0.65 to 1.1 for eight in ten. About a quarter of those were measured as diffusivities, which we multiplied by our own heat capacities. For 19 oxide and nitride films the median was 0.8 too, but that range was 0.5 to 1.6, and it predicted the changes between one laboratory's films no better than assuming none. In–Zn and In–Ga–Zn oxides read 0.45 to 0.75, and no oxide of Hf or Zr could be checked. Other temperatures are nearly unchecked, and the cold values can be much lower still, as Si₃N₄'s was at 100 K.", "at_300_k_w_per_m_k": 0.636, "along_x_y_and_z_at_300_k_w_per_m_k": [0.607, 0.653, 0.647], "by_temperature_w_per_m_k": {"100 K": 0.391, "150 K": 0.493, "200 K": 0.559, "250 K": 0.604, "300 K": 0.636, "400 K": 0.677, "500 K": 0.7, "600 K": 0.715}}, "dielectric_response": {"method": "Perturbation theory in r²SCAN+rVV10 by our DFT code, on a shifted 2×2×2 mesh, with the ions' part from the harmonic modes at Γ. One soft mode can dominate that part in a cell.", "known_error": "These weren't themselves checked against measurements. In 356 oxide cells both constants were a median 2% above those of a method in VASP, whose static constant erred by about 25% against measured oxides. That one was 1.6 to 1.8 times too high for five of nine films with much La or Zr, and only 0.4 to 0.6 of the four highest measured constants, those of Nb₂O₅, SrTa₂O₆, LaLuO₃ and a bismuth borate.", "electronic_dielectric_constant": 3.53, "static_dielectric_constant": 12.2, "mean_born_charges_e": {"In": 3.22, "O": -1.93, "Si": 3.21, "Zn": 2.11}}, "run_times": ["r²SCAN+rVV10 relaxation, perturbation theory with a field and Allen–Feldman sums in our DFT code (102 atoms): 582 s on 16 vCPUs (AMD EPYC)."]}